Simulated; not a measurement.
{"film": "amorphous Al₃O₃N", "gas": "NH₃", "bond": "Al–O", "reaction": "Al–O + NH₃ → Al–NH₂ + H–O", "method": "Plane-wave PAW DFT in VASP 6.6.1, at Γ, in fixed periodic cells with one molecule and no spin. The learned potential PET-MAD, with D3(BJ), proposed paths from each bond's roomiest sides, chose the bonds that DFT repeats, and chose the optimiser's steps. r²SCAN+rVV10 converged every minimum and saddle on its own forces at 400 eV, and relaxed down both sides of each saddle. Vibrations, and the energies that an outcome or a doubt quotes, are also at those settings. The other energies are single points at those structures, at 600 eV and with harder PAW datasets for most non-metals, in r²SCAN+rVV10, r²SCAN, rev-vdW-DF2 and PBE0-D3(BJ), of which the last three may prefer other structures. The top and the products were also tried as a triplet and with opposed spins, in r²SCAN+rVV10.", "cells": "The film is modelled by 6 periodic cells, with no surface, which were chosen from 12 for a low energy and a wide gap. First the learned potential PET-MAD-S 1.6 quenched them from the melt at a median of about 60 K/ps, with springs to keep hot anions from pairing. r²SCAN, in an earlier build of our DFT code, then aged each by keeping whichever of over 100 local disturbances lowered it, and r²SCAN+rVV10 relaxed it to zero stress. This record uses 3 of them, with their atoms relaxed again in VASP.", "atoms_in_a_cell": {"Al": 48, "N": 16, "O": 48}, "check_against_measurements": "These reactions missed our check against the literature, which is thin, and covers only H₂O and H₂ at Si–O, Ge–O, Si–Si and Si–N. With zero-point energies, r²SCAN+rVV10's lowest energies of reaction were 0.5 to 1.6 eV under four measured enthalpies, in silica, a sodium silicate and amorphous silicon, with one sign right. That mean error of 1.1 eV, or 530% of their size, misses both our first mark of 35% and the looser 0.3 eV that replaced it. Looking afterwards, we found each measured value between our lowest and typical ones, so these quickly made cells' most strained bonds are probably weaker than those that such measurements see. Only two of three measured orders were right, as H₂ came out harder to free from silicon than from its nitride. Two barriers met their mark of 25% on average, which says little: H₂'s release from silicon was 36% too high, and SiO₂'s typical barrier for H₂O matched a value that a model only extrapolates from the growth of cracks.", "known_errors": "In 14 such reactions of small molecules, all four functionals put the top too low against CCSD(T), by 0.16 to 0.23 eV on average (12 to 18%). So their agreement doesn't bound the error, and a rate may be 10³ to 10⁴ times too high at 25 °C, though tunnelling would raise the true one. Their energies of reaction were 0.03 to 0.05 eV off (4 to 8%). At 26 bonds in films, none of them a sulphide or selenide, our second DFT code agreed in r²SCAN+rVV10 to about 0.01 eV (1 to 2%). So did a 2×2×2 mesh, but for In₂O₃ and silicon's Si–Si, where it was 0.05 to 0.08 eV higher (3 to 13%). The search can miss the molecule's lowest pose near a bond, which leaves a barrier too low. The rest is by the learned potential. In a cell twice as wide, tops moved by 0.05 eV on average (3%) and products by 0.08 eV (13%), mostly down. The choice of random bonds leaves a typical value unsure by about 0.2 eV (11% of a top, and 27% of an energy of reaction), and a lowest value depends on these cells' few most strained bonds. The search is less sure in a film with a metal. In three of six such cases, twice the effort found a top or products 0.3 to 0.4 eV lower (about half the lowest values' mean size). It moved medians by up to 0.4 eV (45% of their mean size) for H₂O, and by up to 1.9 eV (160%) for HBr in Al₂O₃, so a large molecule's typical values in a dense film mean little.", "definitions": "The molecule H–Y splits across one of the film's bonds M–X, to give M–Y and X–H. Here M is Al, X is O, and Y is the molecule's N. At a metal, Y usually ends among several cations, of which M is only one and needn't be the nearest, so a film's different bonds can give much the same products. Energies over the free gas include the strain of making room in a cell of fixed volume, which a surface would spare, and which can outweigh the bonds' own energies in a dense film or for a large molecule. The molecule reacts alone, inside the film. A second molecule, a surface, a charge or a radical can lower the barrier greatly. Other reactions, as where H goes to an atom that isn't bonded to M, weren't searched, and may be easier or end lower. These products too may lie lower once they have moved further apart. The top is the path's highest saddle, and the barrier counts from the lowest minimum found before it, which is usually the intact molecule near the bond or bound to M. Its way through the film to that minimum isn't included, and may be the slower step. The potential also proposed other forms of the molecule and of the products near the path's two ends, and the ways between those and the path weren't followed. The energy of reaction is that of the products' lowest form found. Where the film relaxed lower once the gas was taken away, energies count from that. Rates are for one bond, by harmonic transition-state theory, with no tunnelling or back reaction. Only the molecule, M, X and X's own H vibrate, none more softly than 60 cm⁻¹. A prefactor goes with the barrier as given, and so holds the zero-point term. The rate at 1 bar is the rate once there times the chance that a molecule is there, in equilibrium with an ideal gas, and free energies have each gas at 1 bar. The film needn't last at these temperatures.", "search": "The cells have 436 such bonds. The potential searched 24 at random, and 24 more whose tops or products were their cell's lowest in a quicker look at the rest. At the random ones it found a saddle at 20, products that didn't last at 2, the molecule splitting at another bond first at 1 and no path at 1. Those counts aren't DFT's.", "summary_eV": {"the lowest top over the free gas": {"r²SCAN+rVV10": 0.99, "r²SCAN": 1.28, "rev-vdW-DF2": 1.3, "PBE0-D3(BJ)": 0.79, "note": "M and X stay bonded. The path's own end is only 0.00 eV under its top, so the way on to the products' lowest form may pass higher."}, "the barrier at the bond with the lowest top": {"r²SCAN+rVV10": 0.59, "r²SCAN": 0.58, "rev-vdW-DF2": 0.63, "PBE0-D3(BJ)": 0.55, "note": "M and X stay bonded. The path's own end is only 0.00 eV under its top, so the way on to the products' lowest form may pass higher."}, "the lowest energy of reaction": {"r²SCAN+rVV10": 0.06, "r²SCAN": 0.36, "rev-vdW-DF2": 0.4, "PBE0-D3(BJ)": -0.13, "note": "M and X stay bonded."}, "a typical top over the free gas": {"r²SCAN+rVV10": 3.19, "r²SCAN": 3.49, "rev-vdW-DF2": 3.39, "PBE0-D3(BJ)": 2.96, "note": "It's over 3 bonds. M and X stay bonded at 1 of them. A doubt at one of them: With the gas taken from the path's start, the film relaxes to a form 2.83 eV over its first, so energies over the bare film may be too high by as much, and the barrier off by as much. A doubt at one of them: The path's stretches weren't all joined by saddles' own descents, so it may have a further hump."}, "a typical barrier": {"note": "None is given at a metal, where it would mostly measure dragging a bound molecule from another cation to a crowded bond."}, "a typical energy of reaction": {"r²SCAN+rVV10": 2.31, "r²SCAN": 2.62, "rev-vdW-DF2": 2.49, "PBE0-D3(BJ)": 2.1, "note": "It's over 3 bonds. M and X stay bonded at 1 of them. A doubt at one of them: With the gas taken from the path's start, the film relaxes to a form 2.83 eV over its first, so energies over the bare film may be too high by as much, and the barrier off by as much."}}, "methods_agree_on": {"the sign of the lowest energy of reaction": false, "the sign of a typical energy of reaction": true, "the order of the bonds' tops": true, "the order of their energies of reaction": true}, "bonds": [{"cell": 1, "atoms_M_and_X": [33, 70], "chosen_for": "being typical", "outcome": "The path has one saddle. With the rest of the film held, the reacting atoms have no unstable vibration at the top, so their softest stands in for it, and any rate is rougher.", "over_the_free_gas_and_the_bare_film_eV": {"before the top": {"r²SCAN+rVV10": 2.18, "r²SCAN": 2.53, "rev-vdW-DF2": 2.18, "PBE0-D3(BJ)": 2.08}, "top": {"r²SCAN+rVV10": 3.44, "r²SCAN": 3.73, "rev-vdW-DF2": 3.66, "PBE0-D3(BJ)": 3.18}, "products": {"r²SCAN+rVV10": 2.41, "r²SCAN": 2.71, "rev-vdW-DF2": 2.58, "PBE0-D3(BJ)": 2.17}}, "barrier_eV": {"r²SCAN+rVV10": 1.26, "r²SCAN": 1.2, "rev-vdW-DF2": 1.47, "PBE0-D3(BJ)": 1.1}, "r²SCAN+rVV10": {"zero-point_energies_to_add_eV": {"before the top": 0.18, "top": 0.13, "products": 0.13}, "bare_film": {"M's_neighbours_Å": "O 1.82, O 1.86, O 1.95, O 2.03, N 2.07, O 2.20", "X's_neighbours_Å": "Al 1.84, Al 1.86, Al 1.88", "angles_at_X_from_M_degrees": [129, 140], "distances_Å": {"M–X": 1.86}, "Bader_charges": {"M": 2.51, "X": -1.66}, "gap_at_Γ_eV": {"r²SCAN+rVV10": 3.63, "PBE0-D3(BJ)": 5.35}}, "before the top": {"distances_Å": {"M–X": 1.9, "M–Y": 1.97, "Y–H": 1.02, "X–H": 2.68}, "Bader_charges": {"M": 2.51, "X": -1.66, "Y": -1.43, "H": 0.37}, "Y's_neighbours_Å": "H 1.02, H 1.03, H 1.03, Al 1.97", "other_bonds_changed": {"made": {"Al–O": 3, "Al–N": 1}, "parted": {"Al–O": 1, "Al(M)–O": 1, "Al–N": 1}}, "gap_at_Γ_eV": {"r²SCAN+rVV10": 3.7, "PBE0-D3(BJ)": 5.36}}, "top": {"distances_Å": {"M–X": 2.73, "M–Y": 1.84, "Y–H": 1.09, "X–H": 1.4}, "Bader_charges": {"M": 2.46, "X": -1.6, "Y": -1.58, "H": 0.54}, "other_bonds_changed": {"made": {"Al–O": 2}, "parted": {"Al–O": 1, "Al(M)–O": 2}}, "gap_at_Γ_eV": {"r²SCAN+rVV10": 3.96, "PBE0-D3(BJ)": 5.73}}, "products": {"distances_Å": {"M–X": 2.66, "M–Y": 1.88, "Y–H": 2.44, "X–H": 1.06}, "Bader_charges": {"M": 2.46, "X": -1.58, "Y": -1.68, "H": 0.66}, "Y's_neighbours_Å": "H 1.02, H 1.02, Al 1.88, Al 1.95", "other_bonds_changed": {"made": {"Al–O": 2, "Al–N(Y)": 1}, "parted": {"Al–O": 1, "Al(M)–O": 2}}, "gap_at_Γ_eV": {"r²SCAN+rVV10": 3.63, "PBE0-D3(BJ)": 5.4}}, "atoms_about_M_at_the_top_Å": "Al(M) 0.00 0.00 0.00; O 0.23 1.67 0.33; O 0.18 -0.43 1.75; N 1.22 -0.73 -1.13; N(Y) -1.43 -1.06 -0.47; H(H) -1.67 -0.29 -1.21; H -1.27 -1.98 -0.87; H -2.34 -1.03 -0.01; Al 0.43 1.25 2.23; O(X) -1.89 1.00 -1.69; O -2.30 0.97 1.26; Al 1.45 -2.41 -0.55; O 0.52 0.81 -3.26; Al -1.24 1.22 -3.37; O -1.85 3.41 0.07; O -1.26 -3.76 -0.20; O -0.89 3.29 -2.15; Al -2.55 -3.05 0.89; O -3.62 -1.63 1.00; Al -2.67 2.91 -1.54; O -3.51 -1.22 -2.10; Al -3.52 0.57 -2.45; Al -2.33 -2.02 -3.26; O -2.36 -0.14 -3.97; O -4.25 1.93 -0.90; O -3.10 2.20 -3.23", "rates": {"25 °C": {"log10_prefactor_per_s": 13.3, "log10_rate_once_there_per_s": -8.0, "log10_rate_at_1_bar_per_s": -55.8, "its_range_over_the_methods": [-60.7, -51.3], "free_energy_of_reaction_eV": 3.02}, "400 °C": {"log10_prefactor_per_s": 12.9, "log10_rate_once_there_per_s": 3.4, "log10_rate_at_1_bar_per_s": -22.7, "its_range_over_the_methods": [-24.9, -20.7], "free_energy_of_reaction_eV": 3.73}, "900 °C": {"log10_prefactor_per_s": 12.7, "log10_rate_once_there_per_s": 7.3, "log10_rate_at_1_bar_per_s": -11.4, "its_range_over_the_methods": [-12.6, -10.2], "free_energy_of_reaction_eV": 4.64}}}, "doubts": ["Some of these results are doubtful; see the notes after them."], "notes_on_the_results": {"doubts": ["With the gas taken from the path's start, the film relaxes to a form 2.83 eV over its first, so energies over the bare film may be too high by as much, and the barrier off by as much."]}}, {"cell": 2, "atoms_M_and_X": [3, 84], "chosen_for": "a low top and low products", "outcome": "The path has one saddle. The molecule rests on another atom than M, and the barrier includes its move from there, where it may split more easily. M and X stay bonded in the products.", "over_the_free_gas_and_the_bare_film_eV": {"before the top": {"r²SCAN+rVV10": 0.4, "r²SCAN": 0.7, "rev-vdW-DF2": 0.67, "PBE0-D3(BJ)": 0.24}, "top": {"r²SCAN+rVV10": 1.12, "r²SCAN": 1.42, "rev-vdW-DF2": 1.45, "PBE0-D3(BJ)": 0.96}, "products": {"r²SCAN+rVV10": 0.06, "r²SCAN": 0.36, "rev-vdW-DF2": 0.4, "PBE0-D3(BJ)": -0.13}}, "barrier_eV": {"r²SCAN+rVV10": 0.72, "r²SCAN": 0.72, "rev-vdW-DF2": 0.77, "PBE0-D3(BJ)": 0.71}, "r²SCAN+rVV10": {"zero-point_energies_to_add_eV": {"before the top": 0.17, "top": 0.03, "products": 0.16}, "top's_imaginary_wavenumber_with_the_rest_of_the_film_held_per_cm": 255, "bare_film": {"M's_neighbours_Å": "O 1.78, O 1.83, N 1.88, O 1.93, O 1.98", "X's_neighbours_Å": "Al 1.77, Al 1.78, Al 2.05", "angles_at_X_from_M_degrees": [131, 134], "distances_Å": {"M–X": 1.78}, "Bader_charges": {"M": 2.49, "X": -1.66}, "gap_at_Γ_eV": {"r²SCAN+rVV10": 3.76, "PBE0-D3(BJ)": 5.47}}, "before the top": {"distances_Å": {"M–X": 1.78, "M–Y": 2.85, "Y–H": 1.03, "X–H": 2.31}, "Bader_charges": {"M": 2.48, "X": -1.65, "Y": -1.5, "H": 0.5}, "Y's_neighbours_Å": "H 1.02, H 1.03, H 1.04, Al 1.88", "other_bonds_changed": {"made": {"Al–O(X)": 1, "Al–O": 1, "Al–N(Y)": 1}, "parted": {"Al–O(X)": 1}}, "gap_at_Γ_eV": {"r²SCAN+rVV10": 3.84, "PBE0-D3(BJ)": 5.54}}, "top": {"distances_Å": {"M–X": 1.85, "M–Y": 2.47, "Y–H": 1.4, "X–H": 1.09}, "Bader_charges": {"M": 2.49, "X": -1.57, "Y": -1.6, "H": 0.59}, "other_bonds_changed": {"made": {"Al–O(X)": 1, "Al–O": 1, "Al–N(Y)": 1}, "parted": {"Al–O": 1, "Al–O(X)": 1}}, "gap_at_Γ_eV": {"r²SCAN+rVV10": 3.92, "PBE0-D3(BJ)": 5.63}}, "products": {"distances_Å": {"M–X": 1.91, "M–Y": 2.03, "Y–H": 2.64, "X–H": 0.97}, "Bader_charges": {"M": 2.5, "X": -1.54, "Y": -1.66, "H": 0.64}, "Y's_neighbours_Å": "H 1.02, H 1.02, Al 1.85, Al 2.03", "other_bonds_changed": {"made": {"Al–O(X)": 1, "Al–O": 1, "Al–N(Y)": 1}, "parted": {"Al–O": 1, "Al–O(X)": 2}}, "gap_at_Γ_eV": {"r²SCAN+rVV10": 3.8, "PBE0-D3(BJ)": 5.51}}, "atoms_about_M_at_the_top_Å": "Al(M) 0.00 0.00 0.00; O 0.09 -1.39 1.18; O(X) 1.07 0.85 1.24; N -0.94 -0.25 -1.60; O 1.57 -0.58 -0.88; H(H) 0.80 1.64 0.53; O -1.61 0.98 0.70; N(Y) 0.24 2.40 -0.50; H -0.72 2.30 -0.83; Al -2.41 0.65 -0.90; Al 1.38 -0.66 2.19; O -2.43 -1.48 0.21; Al -1.64 -2.07 -1.34; Al -1.48 -2.00 1.62; H 0.80 2.63 -1.31; O 2.91 2.27 -0.69; Al 0.13 3.72 0.80; Al 3.02 2.43 1.14; O 1.62 3.35 1.80; O 3.29 1.16 2.32; O -1.41 3.70 1.63; O 0.02 3.14 -3.28", "rates": {"25 °C": {"log10_prefactor_per_s": 15.1, "log10_rate_once_there_per_s": 2.9, "log10_rate_at_1_bar_per_s": -14.7, "its_range_over_the_methods": [-20.1, -11.9], "free_energy_of_reaction_eV": 0.69}, "400 °C": {"log10_prefactor_per_s": 14.1, "log10_rate_once_there_per_s": 8.7, "log10_rate_at_1_bar_per_s": -4.2, "its_range_over_the_methods": [-6.6, -2.9], "free_energy_of_reaction_eV": 1.36}, "900 °C": {"log10_prefactor_per_s": 13.8, "log10_rate_once_there_per_s": 10.7, "log10_rate_at_1_bar_per_s": -0.4, "its_range_over_the_methods": [-1.8, 0.3], "free_energy_of_reaction_eV": 2.2}}}}, {"cell": 2, "atoms_M_and_X": [3, 93], "chosen_for": "a low top", "outcome": "The path has one saddle. The molecule rests on another atom than M, and the barrier includes its move from there, where it may split more easily. With the rest of the film held, the reacting atoms have no unstable vibration at the top, so their softest stands in for it, and any rate is rougher. The products' lowest form is 0.54 eV under the path's own end. M and X stay bonded in the products.", "over_the_free_gas_and_the_bare_film_eV": {"before the top": {"r²SCAN+rVV10": 0.4, "r²SCAN": 0.7, "rev-vdW-DF2": 0.67, "PBE0-D3(BJ)": 0.24}, "top": {"r²SCAN+rVV10": 0.99, "r²SCAN": 1.28, "rev-vdW-DF2": 1.3, "PBE0-D3(BJ)": 0.79}, "products": {"r²SCAN+rVV10": 0.44, "r²SCAN": 0.74, "rev-vdW-DF2": 0.77, "PBE0-D3(BJ)": 0.27}}, "barrier_eV": {"r²SCAN+rVV10": 0.59, "r²SCAN": 0.58, "rev-vdW-DF2": 0.63, "PBE0-D3(BJ)": 0.55}, "r²SCAN+rVV10": {"zero-point_energies_to_add_eV": {"before the top": 0.15, "top": 0.07, "products": 0.13}, "bare_film": {"M's_neighbours_Å": "O 1.78, O 1.83, N 1.88, O 1.93, O 1.98", "X's_neighbours_Å": "Al 1.77, Al 1.79, Al 1.98", "angles_at_X_from_M_degrees": [89, 138], "distances_Å": {"M–X": 1.98}, "Bader_charges": {"M": 2.49, "X": -1.67}, "gap_at_Γ_eV": {"r²SCAN+rVV10": 3.76, "PBE0-D3(BJ)": 5.47}}, "before the top": {"distances_Å": {"M–X": 2.05, "M–Y": 2.85, "Y–H": 1.02, "X–H": 2.21}, "Bader_charges": {"M": 2.48, "X": -1.67, "Y": -1.5, "H": 0.43}, "Y's_neighbours_Å": "H 1.02, H 1.03, H 1.04, Al 1.88", "other_bonds_changed": {"made": {"Al–O": 2, "Al–N(Y)": 1}, "parted": {"Al–O": 1}}, "gap_at_Γ_eV": {"r²SCAN+rVV10": 3.84, "PBE0-D3(BJ)": 5.54}}, "top": {"distances_Å": {"M–X": 2.4, "M–Y": 2.34, "Y–H": 1.43, "X–H": 1.07}, "Bader_charges": {"M": 2.48, "X": -1.56, "Y": -1.69, "H": 0.59}, "other_bonds_changed": {"made": {"Al–O": 2, "Al–N(Y)": 1}, "parted": {"Al–O": 1}}, "gap_at_Γ_eV": {"r²SCAN+rVV10": 3.9, "PBE0-D3(BJ)": 5.61}}, "products": {"distances_Å": {"M–X": 2.39, "M–Y": 2.02, "Y–H": 3.51, "X–H": 0.99}, "Bader_charges": {"M": 2.49, "X": -1.54, "Y": -1.66, "H": 0.65}, "Y's_neighbours_Å": "H 1.01, H 1.02, Al 1.86, Al 2.02", "other_bonds_changed": {"made": {"Al–O": 2, "Al–N(Y)": 1}, "parted": {"Al–O": 2}}, "gap_at_Γ_eV": {"r²SCAN+rVV10": 3.92, "PBE0-D3(BJ)": 5.64}}, "atoms_about_M_at_the_top_Å": "Al(M) 0.00 0.00 0.00; O 1.38 -0.72 -0.90; O 1.12 0.77 1.19; O -0.16 -1.32 1.25; N -1.16 -0.28 -1.47; H(H) -1.20 1.69 0.34; N(Y) -0.16 2.29 -0.43; O(X) -1.97 1.12 0.81; H 0.85 2.21 -0.60; Al 1.18 -0.68 2.26; Al -2.67 0.60 -0.84; H -0.48 2.54 -1.37; Al 2.60 0.45 -1.34; Al -0.04 -0.24 -2.96; O -2.69 -1.48 0.30; O 2.58 2.16 -0.65; Al -0.21 3.62 0.87; O 1.20 3.22 1.93; Al -2.56 2.19 2.18; O -2.89 2.24 -1.75; O -0.32 3.05 -3.17; O -1.76 3.71 1.72; O -4.24 2.14 1.71", "rates": {"25 °C": {"log10_prefactor_per_s": 14.0, "log10_rate_once_there_per_s": 4.1, "log10_rate_at_1_bar_per_s": -13.3, "its_range_over_the_methods": [-18.5, -10.0], "free_energy_of_reaction_eV": 1.03}, "400 °C": {"log10_prefactor_per_s": 13.3, "log10_rate_once_there_per_s": 8.9, "log10_rate_at_1_bar_per_s": -3.7, "its_range_over_the_methods": [-6.1, -2.3], "free_energy_of_reaction_eV": 1.67}, "900 °C": {"log10_prefactor_per_s": 13.1, "log10_rate_once_there_per_s": 10.6, "log10_rate_at_1_bar_per_s": -0.4, "its_range_over_the_methods": [-1.7, 0.5], "free_energy_of_reaction_eV": 2.49}}}, "doubts": ["Some of these results are doubtful; see the notes after them."], "notes_on_the_results": {"doubts": ["The path's own end is only 0.00 eV under its top, so the way on to the products' lowest form may pass higher."]}}, {"cell": 2, "atoms_M_and_X": [13, 71], "chosen_for": "being typical", "outcome": "The path has one saddle. With the final settings and zero-point energies next to no barrier is left, so it has no rate.", "over_the_free_gas_and_the_bare_film_eV": {"before the top": {"r²SCAN+rVV10": 2.89, "r²SCAN": 3.18, "rev-vdW-DF2": 3.11, "PBE0-D3(BJ)": 2.67}, "top": {"r²SCAN+rVV10": 2.94, "r²SCAN": 3.23, "rev-vdW-DF2": 3.15, "PBE0-D3(BJ)": 2.73}, "products": {"r²SCAN+rVV10": 2.38, "r²SCAN": 2.68, "rev-vdW-DF2": 2.57, "PBE0-D3(BJ)": 2.17}}, "barrier_eV": {"r²SCAN+rVV10": 0.05, "r²SCAN": 0.06, "rev-vdW-DF2": 0.04, "PBE0-D3(BJ)": 0.06}, "r²SCAN+rVV10": {"zero-point_energies_to_add_eV": {"before the top": 0.14, "top": 0.04, "products": 0.17}, "top's_imaginary_wavenumber_with_the_rest_of_the_film_held_per_cm": 160, "bare_film": {"M's_neighbours_Å": "O 1.85, N 1.86, O 1.90, O 1.98, N 2.16", "X's_neighbours_Å": "Al 1.82, Al 1.83, Al 1.98", "angles_at_X_from_M_degrees": [88, 123], "distances_Å": {"M–X": 1.98}, "Bader_charges": {"M": 2.47, "X": -1.69}, "gap_at_Γ_eV": {"r²SCAN+rVV10": 3.76, "PBE0-D3(BJ)": 5.47}}, "before the top": {"distances_Å": {"M–X": 3.7, "M–Y": 1.91, "Y–H": 1.07, "X–H": 1.44}, "Bader_charges": {"M": 2.46, "X": -1.64, "Y": -1.63, "H": 0.56}, "Y's_neighbours_Å": "H 1.03, H 1.03, H 1.07, Al 1.91, Al 2.46", "other_bonds_changed": {"made": {"Al–O(X)": 2, "Al–O": 2}, "parted": {"Al–O(X)": 1, "Al–O": 1}}, "gap_at_Γ_eV": {"r²SCAN+rVV10": 3.8, "PBE0-D3(BJ)": 5.5}}, "top": {"distances_Å": {"M–X": 3.66, "M–Y": 1.93, "Y–H": 1.24, "X–H": 1.18}, "Bader_charges": {"M": 2.46, "X": -1.6, "Y": -1.68, "H": 0.58}, "other_bonds_changed": {"made": {"Al–O(X)": 2, "Al–O": 2, "Al–N(Y)": 1}, "parted": {"Al–O(X)": 1, "Al–O": 1}}, "gap_at_Γ_eV": {"r²SCAN+rVV10": 3.79, "PBE0-D3(BJ)": 5.49}}, "products": {"distances_Å": {"M–X": 3.94, "M–Y": 2.01, "Y–H": 1.97, "X–H": 0.97}, "Bader_charges": {"M": 2.46, "X": -1.5, "Y": -1.73, "H": 0.6}, "Y's_neighbours_Å": "H 1.01, H 1.03, Al 2.01, Al 2.01, Al 2.17", "other_bonds_changed": {"made": {"Al–O(X)": 2, "Al–O": 2, "Al–N(Y)": 2}, "parted": {"Al–O(X)": 1}}, "gap_at_Γ_eV": {"r²SCAN+rVV10": 3.9, "PBE0-D3(BJ)": 5.61}}, "atoms_about_M_at_the_top_Å": "Al(M) 0.00 0.00 0.00; O -0.80 0.13 -1.61; N 0.41 -1.74 0.57; O -1.84 0.08 0.54; N(Y) 0.38 0.90 1.66; H 1.22 0.31 1.76; N 1.97 0.91 -0.39; H -0.18 0.44 2.39; H(H) 0.36 2.13 1.82; Al -2.61 0.29 -1.35; Al 1.31 2.67 0.02; Al 0.13 -0.62 -2.93; O -0.24 2.99 -0.86; O -1.19 -0.72 3.02; Al -2.20 0.75 2.45; N 2.57 -0.51 2.55; O(X) 0.43 3.28 1.56; O -2.11 2.42 1.80; Al -1.28 3.54 0.66; Al 1.88 1.12 3.40; N 0.39 1.10 4.42; N 2.80 3.76 0.29; O 2.97 2.47 3.03; Al 2.75 4.07 2.26; O -1.27 3.53 3.99; Al -0.28 4.64 2.96; O -1.20 5.16 1.51; O 1.49 5.02 3.14", "rates": {"25 °C": {"free_energy_of_reaction_eV": 3.02}, "400 °C": {"free_energy_of_reaction_eV": 3.68}, "900 °C": {"free_energy_of_reaction_eV": 4.53}}}}, {"cell": 3, "atoms_M_and_X": [36, 89], "chosen_for": "being typical", "outcome": "The path has one saddle. The molecule rests on another atom than M, and the barrier includes its move from there, where it may split more easily. M and X stay bonded in the products.", "over_the_free_gas_and_the_bare_film_eV": {"before the top": {"r²SCAN+rVV10": 0.73, "r²SCAN": 1.04, "rev-vdW-DF2": 0.94, "PBE0-D3(BJ)": 0.57}, "top": {"r²SCAN+rVV10": 3.2, "r²SCAN": 3.51, "rev-vdW-DF2": 3.37, "PBE0-D3(BJ)": 2.98}, "products": {"r²SCAN+rVV10": 2.15, "r²SCAN": 2.46, "rev-vdW-DF2": 2.32, "PBE0-D3(BJ)": 1.96}}, "barrier_eV": {"r²SCAN+rVV10": 2.47, "r²SCAN": 2.47, "rev-vdW-DF2": 2.43, "PBE0-D3(BJ)": 2.41}, "r²SCAN+rVV10": {"zero-point_energies_to_add_eV": {"before the top": 0.18, "top": 0.12, "products": 0.15}, "top's_imaginary_wavenumber_with_the_rest_of_the_film_held_per_cm": 701, "bare_film": {"M's_neighbours_Å": "O 1.70, O 1.75, O 1.77, N 1.87", "X's_neighbours_Å": "Al 1.77, Al 1.77, Al 1.86", "angles_at_X_from_M_degrees": [112, 114], "distances_Å": {"M–X": 1.77}, "Bader_charges": {"M": 2.46, "X": -1.67}, "gap_at_Γ_eV": {"r²SCAN+rVV10": 3.9, "PBE0-D3(BJ)": 5.61}}, "before the top": {"distances_Å": {"M–X": 1.78, "M–Y": 2.86, "Y–H": 1.03, "X–H": 2.38}, "Bader_charges": {"M": 2.46, "X": -1.68, "Y": -1.44, "H": 0.52}, "Y's_neighbours_Å": "H 1.02, H 1.02, H 1.03, Al 1.92", "other_bonds_changed": {"made": {"Al–N(Y)": 1, "Al–O": 1}}, "gap_at_Γ_eV": {"r²SCAN+rVV10": 3.98, "PBE0-D3(BJ)": 5.69}}, "top": {"distances_Å": {"M–X": 1.89, "M–Y": 1.98, "Y–H": 2.79, "X–H": 0.97}, "Bader_charges": {"M": 2.48, "X": -1.49, "Y": -1.69, "H": 0.56}, "other_bonds_changed": {"made": {"Al–N(Y)": 1, "Al–O": 1}}, "gap_at_Γ_eV": {"r²SCAN+rVV10": 3.7, "PBE0-D3(BJ)": 5.45}}, "products": {"distances_Å": {"M–X": 1.95, "M–Y": 1.95, "Y–H": 3.62, "X–H": 0.98}, "Bader_charges": {"M": 2.48, "X": -1.52, "Y": -1.71, "H": 0.63}, "Y's_neighbours_Å": "H 1.01, H 1.01, Al 1.87, Al 1.95", "other_bonds_changed": {"made": {"Al–N(Y)": 1, "Al–O": 1}}, "gap_at_Γ_eV": {"r²SCAN+rVV10": 3.76, "PBE0-D3(BJ)": 5.52}}, "atoms_about_M_at_the_top_Å": "Al(M) 0.00 0.00 0.00; O 0.41 1.28 1.23; O -1.46 -0.52 1.00; O(X) -0.26 1.25 -1.39; N 1.82 -0.41 -0.43; N(Y) -0.45 -1.46 -1.25; H -1.14 -1.00 -1.83; H(H) -1.03 1.17 -1.98; H -0.89 -2.26 -0.81; Al 1.32 -1.65 -1.82; Al 0.83 1.24 -2.87; O -2.48 -0.14 -2.25; Al -2.75 1.60 -1.14; O 0.91 -0.43 -3.24; O 2.28 1.97 -2.16; O 1.05 -3.42 -1.18; N -2.37 2.39 -2.81; O -2.90 -3.08 -1.20; Al -2.46 0.70 -3.84; N 0.45 2.76 -3.82", "rates": {"25 °C": {"log10_prefactor_per_s": 13.8, "log10_rate_once_there_per_s": -28.0, "log10_rate_at_1_bar_per_s": -51.3, "its_range_over_the_methods": [-56.5, -47.7], "free_energy_of_reaction_eV": 2.77}, "400 °C": {"log10_prefactor_per_s": 13.5, "log10_rate_once_there_per_s": -5.0, "log10_rate_at_1_bar_per_s": -20.3, "its_range_over_the_methods": [-22.6, -18.7], "free_energy_of_reaction_eV": 3.43}, "900 °C": {"log10_prefactor_per_s": 13.5, "log10_rate_once_there_per_s": 2.9, "log10_rate_at_1_bar_per_s": -9.6, "its_range_over_the_methods": [-10.9, -8.7], "free_energy_of_reaction_eV": 4.27}}}, "doubts": ["Some of these results are doubtful; see the notes after them."], "notes_on_the_results": {"doubts": ["The path's stretches weren't all joined by saddles' own descents, so it may have a further hump."]}}], "run_times": ["r²SCAN+rVV10 relaxation of the film alone, in VASP, 3 runs (112 atoms): 139 to 190 s each on 16 vCPUs (AMD EPYC).", "a search for the reaction's paths with the learned potential PET-MAD and D3(BJ), 3 runs (116 atoms): 7,737 to 8,020 s each on 8 vCPUs (AMD EPYC, Intel Xeon).", "r²SCAN+rVV10 search for the saddle and its two sides, in VASP, with the learned potential PET-MAD choosing the steps, 5 runs (116 atoms): 703 to 3,794 s each on 16 vCPUs (AMD EPYC, Intel Xeon).", "r²SCAN+rVV10 relaxation of the products, in VASP, with the learned potential PET-MAD choosing the steps, 5 runs (116 atoms): 110 to 166 s each on 16 vCPUs (AMD EPYC, Intel Xeon).", "single points in r²SCAN+rVV10, then rev-vdW-DF2, then r²SCAN, then PBE0-D3(BJ), in VASP, 19 runs (4 to 116 atoms): 165 to 1,880 s each on 16 vCPUs (AMD EPYC, Intel Xeon).", "r²SCAN+rVV10 vibrations of the reacting atoms, by finite differences, in VASP, 20 runs (112 to 116 atoms): 441 to 3,496 s each on 16 vCPUs (AMD EPYC, Intel Xeon).", "r²SCAN+rVV10 single points with no spin, opposed spins and as a triplet, in VASP, 10 runs (116 atoms): 402 to 809 s each on 16 vCPUs (AMD EPYC, Intel Xeon).", "r²SCAN+rVV10 relaxation of the film once the gas is taken out, in VASP, with the learned potential PET-MAD choosing the steps, 5 runs (112 atoms): 190 to 731 s each on 16 vCPUs (AMD EPYC, Intel Xeon).", "r²SCAN+rVV10 relaxation and vibrations of the free gas, in VASP (4 atoms): 650 s on 16 vCPUs (Intel Xeon)."]}